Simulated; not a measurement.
{"formula": "La2Ag3Zn", "space_group": "Pmm2", "property": "electric field gradients and quadrupole couplings", "method": {"name": "r²SCAN", "program": "dft", "known_error": "In our tests on 74 crystals, 83 quadrupole couplings of various elements lay typically 10% from the measured ones, and within 25% four times in five, though small ones can be far off."}, "notes": ["The gradients are for atoms at rest. Vzz is the tensor's principal value of largest size. A coupling is the size of eQVzz/h, for the isotope's tabulated quadrupole moment Q (Stone, IAEA, INDC(NDS)-0833, 2021). A site's number counts its element's sites in the structure's order."], "caution": "Some of these results are doubtful; see the notes after them.", "values": {"sites": {"La1": {"Vzz_1e21_V_per_m2": 5.39, "asymmetry": 0.14, "Vzz_axis": "along a", "isotope": "139La", "quadrupole_coupling_size_MHz": 26.8, "highest_NQR_line_MHz": 5.74}, "La2": {"Vzz_1e21_V_per_m2": 6.26, "asymmetry": 0.22, "Vzz_axis": "along a", "isotope": "139La", "quadrupole_coupling_size_MHz": 31.2, "highest_NQR_line_MHz": 6.65}, "Ag1": {"Vzz_1e21_V_per_m2": 14.3, "asymmetry": 0.43}, "Ag2": {"Vzz_1e21_V_per_m2": 11.0, "asymmetry": 0.26}, "Ag3": {"Vzz_1e21_V_per_m2": 12.5, "asymmetry": 0.39}, "Zn": {"Vzz_1e21_V_per_m2": 7.27, "asymmetry": 0.27, "isotope": "67Zn", "quadrupole_coupling_size_MHz": 21.5, "highest_NQR_line_MHz": 6.34}}}, "structure": {"cell": {"a": 3.74, "b": 4.734, "c": 8.207}, "sites": [["La", "1a", 0, 0, 0], ["La", "1b", 0, 0.5, 0.493], ["Ag", "1c", 0.5, 0, 0.3205], ["Ag", "1c", 0.5, 0, 0.6608], ["Ag", "1d", 0.5, 0.5, 0.8409], ["Zn", "1d", 0.5, 0.5, 0.1674]], "relaxed_in": "r²SCAN", "starting_structure": "a calculated one from the Open Quantum Materials Database"}, "ground_state": {"method": "r²SCAN", "program": "dft", "energy_above_hull_meV_per_atom": 2, "magnetic_order": "none"}, "notes_on_the_results": {"notes": ["At Ag1, Ag2, Ag3 and Zn, a coarser mesh of k-points may change the gradient by up to a quarter, or by 0.04 × 10²¹ V/m² where it is small."]}, "run_times": {"this_property": ["r²SCAN single point with electric field gradients (6 atoms, 2,688 k-points): 50 s on 16 vCPUs (AMD EPYC).", "r²SCAN single point with electric field gradients (6 atoms, 1,300 k-points): 75 s on 4 vCPUs (AMD EPYC).", "Together these used 18 vCPU-minutes."]}}